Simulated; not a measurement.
{"material": "amorphous Si₈₅Mg₁₅ oxynitride with 19% N", "family": "silicate, aluminate and oxynitride glasses", "design": {"Al": 0, "Mg": 15, "Sr": 0, "La": 0, "Y": 0, "Sc": 0, "Ta": 0, "Ti": 0, "nitrogen": 19}, "nominal_atomic_percent": {"Si": 31.6, "Mg": 5.58, "O": 50.88, "N": 11.94}, "method": "A learned potential (a NEP fitted to r²SCAN) cooled 16 melts of about 402 atoms from 4167 K at 7 K/ps in LAMMPS. Anions were kept from pairing in the melts, and any percentage of N in the name is of the anions. The densities and neighbours are the potential's, at 300 K, over the 16 that stayed amorphous. The mean coordination counts the anions around a cation, which lie within 2.7 Å of Mg and 2.1 Å of Si, or 0.1 Å more for nitrogen. The neighbours are counted in the same way. The rest are means over small cells, which the potential quenched faster. r²SCAN in the DFT code relaxed the atoms without spin, in a cell whose volume the potential had set, and HSE06 was run on the result. A gap lies between a cell's highest filled and lowest empty levels at Γ, so tail and defect states count. The formation energy is from the elements' crystals and O₂ and N₂ molecules, with no correction. The quench is many orders of magnitude faster than any real melt's, and the glass has no hydrogen or pores, so a deposited film may be denser or lighter. This composition may crystallise, unmix or lose nitrogen when it is really melted.", "check_against_measurements": {"summary": "This method's density was compared with 56 measurements on bulk silicate, aluminate and oxynitride glasses, of which 23 were new after the potential's last refit. It was 4% low on average and 11% low at worst, in the only glass with Ta, and a change between two glasses was off by 3.7% (root mean square). Only one glass had Ti, and every one with nitrogen also had Mg, Sr, Sc, Y or La. The number density is the same quantity over the known mean mass, so it has the same errors. No deposited film was compared, and nor was any gap, formation energy or coordination number.", "properties": {"density": {"bar": "met", "least_change_taken_as_resolved": "8%"}, "number density": {"bar": "met", "least_change_taken_as_resolved": "8%"}}}, "density_g_per_cm3": {"mean": 2.497, "standard_error": 0.011}, "atoms_per_nm3": {"mean": 75.027, "standard_error": 0.322}, "mean_coordination": {"mean": 4.091, "standard_error": 0.005}, "formation_energy_ev_per_atom": {"mean": -2.472, "standard_error": 0.008}, "r2scan_gap_ev": {"mean": 3.86, "standard_error": 0.192}, "hse06_gap_ev": {"mean": 4.798, "standard_error": 0.195}, "each_glass_density_g_per_cm3": [2.525, 2.493, 2.429, 2.503, 2.533, 2.459, 2.522, 2.486, 2.422, 2.567, 2.52, 2.493, 2.465, 2.457, 2.564, 2.518], "neighbours": {"Mg": {"O": {"number": 3.726, "distance_angstrom": 2.104}, "N": {"number": 0.86, "distance_angstrom": 2.161}}, "Si": {"O": {"number": 2.991, "distance_angstrom": 1.637}, "N": {"number": 1.013, "distance_angstrom": 1.727}}}, "small_cells": {"asked": 6, "relaxed": 6, "with_hse06": 6, "whose_relaxation_ended_early": 0, "with_crystalline_order": 0}, "run_times": ["a learned potential's quench at 7 K/ps in LAMMPS, 4 melts to a run, 4 runs (401 to 403 atoms): 2,702 to 4,484 s each on 4 vCPUs (AMD EPYC).", "a learned potential's quench of 6 small cells in LAMMPS (81 atoms): 214 s on 4 vCPUs (AMD EPYC).", "r²SCAN relaxation, 6 runs (81 to 83 atoms): 24 to 43 s each on 16 vCPUs (Intel Xeon).", "r²SCAN single point, 6 runs (81 to 83 atoms): 7 to 12 s each on 16 vCPUs (Intel Xeon).", "HSE06 single point, 6 runs (81 to 83 atoms): 19 to 23 s each on 16 vCPUs (Intel Xeon)."]}